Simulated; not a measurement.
{"formula": "ThRhSb", "space_group": "F-43m", "property": "large polarons", "method": {"name": "r²SCAN+rVV10, by Fröhlich's model and Feynman's solution of it, from the band masses, the Born charges and the vibrations at Γ, with the response to a field in r²SCAN", "program": "dft", "known_error": "In our tests on six simple semiconductors and halides, the electrons' coupling lay within 20% of the value that follows from measurements in five (listed by Devreese, arXiv:cond-mat/0004497) and was half of it in CuCl (whose measured phonon we took from memory), and holes, edges of d or f bands and compounds of Pb, Bi or Po weren't tested."}, "notes": ["Spin–orbit coupling is left out. Where an edge is made of the levels of Th or Sb, other than s levels, it can change that carrier's mass severalfold, and the other values change with the mass.", "Masses are in electron masses, at the polar phonons' energy from each band edge, and α is the Fröhlich coupling. The model leaves out short-range forces, which can trap a carrier whatever its α.", "Here k is in the reciprocal vectors of the cell that is given.", "The remaining notes are on the crystal's structure and ground state.", "Without spin–orbit coupling, a narrow gap in r²SCAN+rVV10 of a compound of Sb, Te, Hg or Tl can be too wide as well as too narrow."], "caution": "Some of these results are doubtful; see the notes after them.", "values": {"electron_frohlich_coupling": 0.275, "electron_polaron_binding_meV": 5.1, "electron_polaron_mass_m_e": 0.38, "hole_frohlich_coupling": 0.268, "hole_polaron_binding_meV": 5.0, "hole_polaron_mass_m_e": 0.37, "mean_longitudinal_polar_phonon_meV": 19}, "structure": {"cell": {"a": 6.679}, "sites": [["Th", "4a", 0, 0, 0], ["Rh", "4c", 0.25, 0.25, 0.25], ["Sb", "4b", 0.5, 0.5, 0.5]], "relaxed_in": "r²SCAN+rVV10", "starting_structure": "a calculated one from the Materials Project"}, "ground_state": {"method": "r²SCAN+rVV10", "program": "dft", "energy_above_hull_meV_per_atom": 0, "magnetic_order": "none"}, "notes_on_the_results": {"notes": ["ε∞ is 17.98 and ε₀ is 25.3, and 1/ε∞ − 1/ε₀, as a mean over directions, is 0.0160. The longitudinal polar modes that screen most lie between 17 and 20 meV.", "Electrons, at a point near k = (0.5, 0, 0): the conductivity mass is 0.36, and α uses ⟨√m⟩² = 0.40. Summed over the polar modes, α is 0.27, and with a mean phonon of 19 meV the length √(ħ/2mω) is 22.7 Å. The polaron is bound by 5.1 meV, and its mass is 0.38. With the band's anisotropy, the coupling is taken to add to the polaron's mass as α = 0.31 would in a round band. By direction and band, the masses run from about 0.26 to 1.1 or more, so one mass stands for them only roughly.", "Holes, at Γ: the conductivity mass is 0.35, and α uses ⟨√m⟩² = 0.38, over 3 bands. Summed over the polar modes, α is 0.27, and with a mean phonon of 19 meV the length √(ħ/2mω) is 23.2 Å. The polaron is bound by 5.0 meV, and its mass is 0.37. With the band's anisotropy, the coupling is taken to add to the polaron's mass as α = 0.30 would in a round band. By direction and band, the masses run from about 0.11 to 1.6 or more, so one mass stands for them only roughly.", "With so narrow a calculated gap, ε∞ and a light band's mass can be far off, and the polarons' values with them."]}, "run_times": {"this_property": ["r²SCAN+rVV10 finite-difference Γ-point phonons with their ground state (3 atoms, 7×7×7 k-mesh): 23 s on 4 vCPUs (AMD EPYC).", "r²SCAN DFPT permittivity and Born charges with their ground state (3 atoms, 7×7×7 k-mesh, further k-points of its own for the field's response): 23 s on 4 vCPUs (AMD EPYC).", "r²SCAN+rVV10 single point with band energies, 3 runs (3 atoms, 7×7×7 k-mesh): from 6 s (bands at 10 k-points) to 7 s (bands at 49 k-points) on 4 vCPUs (AMD EPYC), summing to 20 s.", "Together these used 4.4 vCPU-minutes."]}}